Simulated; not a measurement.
{"formula": "Ca13Rh2", "space_group": "P-1", "property": "surface energy and work function", "of": {"face": "(1 1 1)", "termination": "Ca, with Ca at 0.44 Å, Ca at 0.82 Å, Ca at 1.27 Å, Ca at 1.68 Å, Ca at 2.11 Å and Rh at 2.31 Å beneath it as cut"}, "method": {"name": "r²SCAN on a slab", "program": "dft", "known_error": "In our r²SCAN tests, work functions were 0.2 eV too low on average and up to 0.7 (37 faces of 16 crystals), and five elements' mean surface energies within 21% of measurement; compounds' are untested."}, "notes": ["The surface stress is rough: in our test on one face of a metal, it went from 0.8 to 1.9 N/m with the mesh and the thickness.", "The cut breaks 24.4 Ca–Ca (3.96 to 4.03 Å) bonds per nm², for the two new faces together.", "The slab is bare and stoichiometric. A learned potential (PET-OMat) chose its cut and starting positions, from which r²SCAN relaxed it. A reconstruction may have been missed, and no other thickness was tried."], "values": {"surface_energy_J_per_m2": 0.48, "work_function_eV": 2.6, "tensile_surface_stress_averaged_over_directions_N_per_m": 0.1, "outer_atoms_move_out_from_slab_middle_A": {"Ca": -0.13}}, "structure": {"cell": {"a": 6.852, "b": 8.876, "c": 10.484, "alpha": 65.03, "beta": 83.72, "gamma": 82.32}, "sites": [["Ca", "1a", 0, 0, 0], ["Ca", "2i", 0.0814, 0.8505, 0.6933], ["Ca", "2i", 0.147, 0.6958, 0.3833], ["Ca", "2i", 0.2305, 0.5403, 0.0763], ["Ca", "2i", 0.3052, 0.3799, 0.7685], ["Ca", "2i", 0.38, 0.2285, 0.4659], ["Ca", "2i", 0.4645, 0.0734, 0.1559], ["Rh", "2i", 0.1935, 0.1147, 0.7309]], "relaxed_in": "r²SCAN", "starting_structure": "a calculated one from the Alexandria database", "slab": {"atoms": 30, "thickness_A": 11.2, "surface_cell": {"a": 10.46, "b": 10.49, "gamma": 110.9}}}, "ground_state": {"method": "r²SCAN", "program": "dft", "energy_above_hull_meV_per_atom": 6, "magnetic_order": "none"}, "run_times": {"this_property": ["The learned potential PET-OMat, first guess at the structure, which DFT may not use (15 atoms): 9 s on 4 vCPUs (AMD EPYC).", "The learned potential PET-OMat, screening and relaxations of candidate slabs, 4 runs (at most 112 atoms): from 32 s (1 face) to 6.2 min (20 faces) on 16 vCPUs, summing to 8.0 min.", "r²SCAN relaxation in a fixed cell, 5 runs (cell with vacuum, 4 steps): from 67 s (30 atoms, 16 k-points) to 2.8 min (60 atoms, 10 k-points) on 16 vCPUs (AMD EPYC), summing to 9.9 min.", "r²SCAN single point, 8 runs: from 53 s (15 atoms, 432 k-points) to 3.1 min (60 atoms, 20 k-points, cell with vacuum) on 16 vCPUs, summing to 15 min.", "Together these used 8.7 vCPU-hours.", "These runs were for 5 cuts of its faces together."]}}